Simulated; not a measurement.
{"formula": "TaNi2Te2Se", "space_group": "P2_1/m", "property": "orbital make-up of the electronic states", "method": {"name": "r²SCAN+rVV10, with Löwdin's projections of the states", "program": "our DFT code", "known_error": "In our tests on 61 crystals, our DFT code and VASP agreed within 0.05 eV on a centre and 1 point on a share nine times in ten, but another choice of orbitals often changes a share by 10 to 60% of itself, and typically moves a centre by 0.1 eV, or by 0.3 for an early metal's d and 0.7 for a metal's p."}, "notes": ["Our DFT code projects the states on free atoms' orbitals, made orthogonal by Löwdin's method, and our own script averages over energy, so counts and shares are approximate.", "A shell's centre is the mean energy of the middle 80% of its filled states, over all its element's atoms, and its marks are the means around their 10% and 90% points. Its count includes its share of the bonds, so a formally empty shell has one too.", "Energies are from the Fermi level, and states are counted down to −12 eV, or −17 for Ta 5d, Te 5s, Te 5p and Se 4p. A shell may have gaps between its marks, so its centre is a mean and needn't be a level. Weight in a distant band can pull a mark far out, and the centre too.", "Densities of states are of both spins, and are converged to about 5%, except beside narrow peaks and in dips. Those at the Fermi level are averaged over about 0.1 eV, so beside a steep edge they take in its tail.", "The rest of the states lies in shells that aren't named, such as most elements' outer s, or in no orbital, as between the atoms. Most metals' empty p shells aren't projected on, so their neighbours' counts and shares take in part of that weight.", "These states are calculated without spin–orbit coupling, which would split Se 4p, Ta 5d and Te 5p."], "structure": {"cell": {"a": 7.346, "b": 3.698, "c": 10.045, "beta": 108.1}, "sites": [["Ni", "2e", 0.0448, 0.25, 0.433], ["Ni", "2e", 0.592, 0.25, 0.0879], ["Ta", "2e", 0.2115, 0.25, 0.7065], ["Te", "2e", 0.7126, 0.25, 0.4918], ["Te", "2e", 0.9606, 0.25, 0.1656], ["Se", "2e", 0.5583, 0.25, 0.8441]], "relaxed_in": "r²SCAN+rVV10", "starting_structure": "a calculated one, made by putting other elements into a structure from the Materials Project or the Crystallography Open Database and relaxing it with the learned potential PET-OMat"}, "values": {"filled_shells": {"Ni 3d": {"electrons_per_atom": 8.9, "centre_eV": -1.9, "lower_mark_eV": -3.9, "upper_mark_eV": -0.6}, "Ta 5d": {"electrons_per_atom": 4.1, "centre_eV": -2.96, "lower_mark_eV": null, "upper_mark_eV": -0.6}, "Te 5s": {"electrons_per_atom": 1.8, "centre_eV": -11.63, "lower_mark_eV": -12.6, "upper_mark_eV": -6.6}, "Te 5p": {"electrons_per_atom": 4.2, "centre_eV": -3.47, "lower_mark_eV": -5.8, "upper_mark_eV": -0.9}, "Se 4p": {"electrons_per_atom": 4.4, "centre_eV": -3.97, "lower_mark_eV": -5.7, "upper_mark_eV": -1.1}}, "states_at_the_fermi_level_per_eV_per_atom": 0.5, "mean_states_per_eV_per_atom_in_ranges_from_the_fermi_level": {"−1.5 to 0 eV": 1.15, "−0.3 to 0 eV": 0.81, "0 to 0.3 eV": 0.34, "0 to 1.5 eV": 0.27}, "shares_at_the_fermi_level_percent": {"Ni 3d": 50, "Te 5p": 19, "Se 4p": 14, "Ta 5d": 13, "the rest": 4}, "states_at_the_fermi_level_per_eV_per_atom_of_its_element": {"Ni 3d": 0.74, "Ta 5d": 0.37, "Te 5s": 0.006, "Te 5p": 0.29, "Se 4p": 0.42}}, "ground_state": {"method": "r²SCAN+rVV10", "program": "our DFT code", "energy_above_hull_meV_per_atom": 18, "magnetic_order": "none"}, "notes_on_the_results": {"notes": ["Part of Ta 5d lies far down, among the s bands, which pull its lower mark down to −7.4 eV, so that isn't given as a value.", "Within 1.5 eV of the Fermi level the density of states, per eV and atom and averaged over about 0.1 eV, is highest (1.67) at −1.30 eV. It stays above half of that from −2.28 to −0.12 eV, which reaches beyond those 1.5 eV. Within 1.5 eV of the Fermi level it is lowest (0.13) at +0.50 eV."]}, "run_times": {"this_property": ["Our DFT code, r²SCAN+rVV10 single point with density of states (12 atoms, 200 k-points, 1,260-point k-mesh for the density of states): 1.9 min on 16 vCPUs (Intel Xeon)."]}}